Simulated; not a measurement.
{"formula": "Ce2ZrS5", "space_group": "Pnma", "property": "a calculation that gave no result", "of": {"calculation": "small strains"}, "method": {"name": "small strains, for the crystal as relaxed in r²SCAN", "program": "The DFT code for the ground state"}, "notes": ["The remaining notes are on the crystal's structure and ground state.", "r²SCAN leaves the 4f electron of trivalent Ce at the Fermi level, which can make an insulator a metal. A partly filled 4f shell has several states in r²SCAN, and a calculation can end in one that is up to 0.1 eV per atom above the lowest.", "Beside the open 4f shell of trivalent Ce, Eu or Yb, the gap in r²SCAN usually opens at the 4f levels, and was 4 to 8 times too narrow in our tests on five oxides.", "r²SCAN can choose the wrong magnetic order, or give one to a crystal that really has none."], "caution": "The crystal's structure or ground state is in some doubt; see the notes after the results.", "structure": {"cell": {"a": 11.577, "b": 8.107, "c": 7.412}, "sites": [["Ce", "8d", 0.1741, 0, 0.046], ["Zr", "4c", 0.0084, 0.25, 0.5738], ["S", "4c", 0.0037, 0.25, 0.944], ["S", "4c", 0.1882, 0.25, 0.3517], ["S", "4c", 0.2924, 0.25, 0.8306], ["S", "8d", 0.0802, 0.5348, 0.6714]], "relaxed_in": "r²SCAN", "starting_structure": "a calculated one from the Materials Project"}, "ground_state": {"method": "r²SCAN", "program": "dft", "energy_above_hull_meV_per_atom": 0, "magnetic_order": "ferromagnetic", "kind_of_order_is_decided_in_this_method": false}, "notes_on_the_results": {"notes": ["A strained cell's electrons did not reach self-consistency.", "The remaining notes are on the crystal's structure and ground state.", "The magnetic order is undecided, since the lowest states are too close to rank with confidence."]}, "run_times": {"this_calculation": ["r²SCAN relaxation in a fixed cell for the elastic constants, with its SCF unconverged, 11 runs (32 atoms, 280 k-points, spin-polarised): 16 to 49 min each on 16 vCPUs (AMD EPYC), summing to 4.8 h.", "r²SCAN relaxation in a fixed cell for the elastic constants, 7 runs (32 atoms, 280 k-points, spin-polarised): from 35 min (5 steps) to 2.0 h (6 steps) on 16 vCPUs (AMD EPYC), summing to 9.5 h.", "r²SCAN single point for the elastic constants, with its SCF unconverged, 2 runs (32 atoms, 280 k-points, spin-polarised): 18 to 19 min each on 16 vCPUs (AMD EPYC).", "Together these used 239 vCPU-hours."]}}